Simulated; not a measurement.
{"formula": "LaNCl3", "space_group": "P-1", "property": "spin–orbit splittings at the band edges", "method": {"name": "r²SCAN with spin–orbit coupling", "program": "dft", "known_error": "In our tests on 11 semiconductors with no atom heavier than tellurium, r²SCAN's split-off energies were typically 5% under the measured ones (in Carrier and Wei, arXiv:cond-mat/0403409), while its gaps are usually too narrow, and its spin splittings have had only one test against measurement (Sakano et al., arXiv:1205.3005)."}, "notes": ["The bands, and so the gap, were made self-consistent with spin–orbit coupling, with no atom moved.", "The crystal has an inversion, which with time reversal keeps every level twofold, so no band's spins are split.", "Coordinates of k are in the reciprocal axes of the conventional cell.", "The remaining notes are on the crystal's structure and ground state.", "The gap of a halide in r²SCAN+rVV10 is typically 25 to 35% too narrow, by our tests."], "caution": "The crystal's structure or ground state is in some doubt; see the notes after the results.", "values": {"r²SCAN_gap_without_the_coupling_eV": 4.53, "r²SCAN_gap_with_the_coupling_eV": 4.52, "valence_top_at": "near k = (−0.42, 0.29, 0.29)", "conduction_bottom_at": "Γ", "valence_spin_splitting_meV": 0, "valence_spin_splitting_coefficient_α_eV_Å": 0, "conduction_spin_splitting_meV": 0, "conduction_spin_splitting_coefficient_α_eV_Å": 0}, "structure": {"cell": {"a": 4.407, "b": 8.58, "c": 8.568, "alpha": 69.79, "beta": 76.61, "gamma": 74.9}, "sites": [["La", "2i", 0.1524, 0.2637, 0.4235], ["N", "2i", 0.1289, -0.0225, -0.0049], ["Cl", "2i", -0.026, 0.3816, 0.703], ["Cl", "2i", 0.3434, 0.9282, 0.3698], ["Cl", "2i", 0.2758, 0.6858, 0.7928]], "relaxed_in": "r²SCAN+rVV10", "starting_structure": "a calculated one from the Alexandria database"}, "ground_state": {"method": "r²SCAN+rVV10", "program": "dft", "energy_above_hull_meV_per_atom": 105, "magnetic_order": "none"}, "notes_on_the_results": {"notes": ["Without the coupling, neither edge is a threefold level that lies clear of the other bands, so no split-off energy is given.", "The remaining notes are on the crystal's structure and ground state.", "The crystal's relaxation moved far from the starting structure."]}, "run_times": {"this_property": ["r²SCAN single point (10 atoms, 45 k-points): 12 s on 4 vCPUs (Intel Xeon).", "r²SCAN single point (10 atoms, 140 k-points): 10 s on 16 vCPUs (Intel Xeon).", "r²SCAN single point with band energies, 2 runs (10 atoms, 45 k-points): 4 s (bands at 60 k-points) and 6 s (bands at 153 k-points) on 16 vCPUs.", "r²SCAN+SOC single point with band energies (10 atoms, 45 k-points, with a search for the band edges over many further k-points): 21 s on 16 vCPUs (Intel Xeon).", "Together these used 12 vCPU-minutes."]}}